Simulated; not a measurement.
{"formula": "ZrPd5Al4", "space_group": "P4/mmm", "property": "magnetic ground state among collinear orders", "method": {"name": "r²SCAN", "program": "dft", "known_error": "On metals with no moment on V to Ni or in an f shell in our tests, it told rightly whether a magnet has a net moment or is an antiferromagnet in 4 of 7, gave moments to 7 of 18 that have no magnetic order, and made weak magnets' moments several times too large. Its competing phases and elements may have used any of our builds. Put on one zero, their energies agreed within 0.13 meV per atom in nine of ten, but about one magnetic run in fifty ended in another state."}, "notes": ["The moments are spins alone, and a site's is that within a sphere whose radius is about 0.4 of its atom's shortest bond.", "This is the lowest state found from eight collinear starts."], "caution": "Some of these results are doubtful; see the notes after them.", "structure": {"cell": {"a": 3.028, "c": 16.321}, "sites": [["Zr", "1a", 0, 0, 0], ["Pd", "1d", 0.5, 0.5, 0.5], ["Pd", "2h", 0.5, 0.5, 0.1257], ["Pd", "2h", 0.5, 0.5, 0.3107], ["Al", "2g", 0, 0, 0.2151], ["Al", "2g", 0, 0, 0.4055]], "relaxed_in": "r²SCAN", "starting_structure": "a calculated one from the Alexandria database"}, "values": {"magnetic_order": "ferromagnetic", "kind_of_order_is_decided_in_this_method": false, "net_moment_μB_per_formula_unit": 0.13, "magnetisation_T": 0.01, "site_moments_μB": {"Zr": 0.09}, "spin_polarisation_at_fermi_level_percent": -5}, "ground_state": {"method": "r²SCAN", "program": "dft", "energy_above_hull_meV_per_atom": 47}, "notes_on_the_results": {"notes": ["Its moments are too faint for the states to be ranked, so the kind of order isn't decided.", "The polarisation is averaged over about 0.1 eV, and is negative since it favours the minority spin.", "DFT often gives a metal weak moments that the real one lacks, so this one's may not be real."]}}